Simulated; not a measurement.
{"formula": "Cs2Cu3PdF12", "space_group": "R-3m", "property": "band gap", "method": {"name": "HSE06, without phonons or spin–orbit coupling", "program": "dft", "known_error": "In our tests on 44 magnetic insulators of 3d metals, HSE06 missed the measured gap, mostly an edge of absorption, by 0.7 eV on average, and was usually too wide."}, "notes": ["Excitations within a partly filled d shell can absorb light far below this gap.", "Coordinates of k are in the reciprocal axes of the conventional cell.", "The remaining notes are on the crystal's structure and ground state.", "r²SCAN can choose the wrong magnetic order, or give one to a crystal that really has none."], "caution": "The crystal's structure or ground state is in some doubt; see the notes after the results.", "values": {"band_gap_eV": 2.99, "gap_type": "direct", "valence_top_at": "zone-boundary point k = (0, 0, 1.5)", "conduction_bottom_at": "zone-boundary point k = (0, 0, 1.5)", "least_direct_gap_eV": 2.99, "sizes_of_the_largest_moments_within_atomic_spheres_μB": {"Cu": 0.83}}, "structure": {"cell": {"a": 7.083, "c": 19.633}, "sites": [["Cs", "6c", 0, 0, 0.3866], ["Cu", "9d", 0.5, 0, 0.5], ["Pd", "3a", 0, 0, 0], ["F", "18h", 0.1299, 0.8701, 0.1856], ["F", "18h", 0.1305, 0.8695, 0.9444]], "relaxed_in": "r²SCAN", "starting_structure": "a calculated one from the Alexandria database"}, "ground_state": {"method": "r²SCAN", "program": "dft", "energy_above_hull_meV_per_atom": 0, "band_gap_eV": 1.03, "magnetic_order": "ferrimagnetic", "kind_of_order_is_decided_in_this_method": false}, "notes_on_the_results": {"notes": ["Both edges belong to the minority spin.", "The remaining notes are on the crystal's structure and ground state.", "The magnetic order is undecided, since the lowest states are too close to rank with confidence.", "The gap depends on the order: in r²SCAN and on the same k-points, another state, with opposed spins and no net moment, has a gap that is 0.17 eV wider.", "In its magnetic order, a distortion shifts atoms by up to 0.02 Å, which is averaged out in the structure that is given."]}, "run_times": {"this_property": ["HSE06 single point with band energies (18 atoms, 3×3×3 k-mesh, bands at 7 k-points, spin-polarised): 76 s on 16 vCPUs (Intel Xeon)."]}}